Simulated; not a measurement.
{"formula": "AgZn2GaO4", "space_group": "I-42m", "property": "lattice thermal conductivity", "of": {"temperature_K": 600}, "method": {"name": "the phonons' Boltzmann equation with three-phonon, four-phonon and isotope scattering, and wave-like tunnelling between branches, on forces from r²SCAN", "program": "The DFT code, phono3py 4.13 and FourPhonon 1.3, with our own scripts for the force constants", "known_error": "In our tests near 300 K, some in PBEsol, crystals that were too anharmonic for this method or had imaginary modes came out at 0.3 to 4 times the measured value."}, "notes": ["The crystal is taken as perfectly ordered, and any mixing of its elements on one kind of site, as in a solid solution, would usually lower the conductivity, and greatly if their masses differ widely.", "Wavevectors q are in the reciprocal axes of the conventional cell.", "The remaining notes are on the crystal's structure and ground state.", "r²SCAN puts Cu's and Ag's filled d levels too high, so such a compound's gap is typically 0.8 to 1.5 eV too narrow, and can close."], "caution": "Some of these results are doubtful; see the notes after them.", "structure": {"cell": {"a": 4.84, "c": 8.588}, "sites": [["Ag", "2a", 0, 0, 0], ["Zn", "4d", 0, 0.5, 0.25], ["Ga", "2b", 0, 0, 0.5], ["O", "8i", 0.2091, 0.2091, 0.3637]], "relaxed_in": "r²SCAN", "starting_structure": "a calculated one from the Alexandria database"}, "values": {"conductivity_W_per_m_K": null}, "ground_state": {"method": "r²SCAN", "program": "dft", "energy_above_hull_meV_per_atom": 79, "magnetic_order": "none"}, "notes_on_the_results": {"notes": ["The conductivity isn't settled, since in displacements as large as thermal motion's at 600 K the cubic forces are 30.3% of the harmonic ones, and we trust force constants of the lattice at rest only up to 30%. Its phonons' widths are on average 6.2% of their frequencies. The fitted force constants give no imaginary phonon.", "The solution itself came to 1.73 W/(m K), as a mean over directions. That and the figures below may be far off, and count as no values. In our tests, crystals that were too anharmonic mostly came out at 0.4 to 0.9 times their measured conductivities, but CuI at 4 times. The force constants were fitted to the forces in 140 randomly displaced supercells, with Born charges found by perturbation theory with r²SCAN.", "By direction, the solution came to 1.75 W/(m K) in the plane of a and b, and 1.71 along c.", "The heat capacity is 3.10 MJ/(m³ K). In displacements as large as classical thermal motion's, the cubic forces are 30% of the harmonic ones. The strongest bonds set that figure, which says little of a loosely held atom. Over all the modes, most of which carry little heat, the phonons' widths are on average 6.2% of their frequencies. Four-phonon collisions make 34% of the scattering of those that carry the heat.", "Half of the heat is carried by phonons below 107 cm⁻¹, and nine tenths below 216, in a spectrum that reaches 664 and whose widest gap runs from 519 to 592. Half is carried by free paths of over 2.9 nm, in modes that hold 4.3% of the heat capacity. Half is carried by phonons that are faster than 1.9 km/s, and half by those that live longer than 1.5 ps. These medians follow whichever modes still carry the heat, so more scattering can raise them.", "By frequency, in steps of 50 cm⁻¹ from zero, the shares of the heat are 27, 19, 26, 16, 4, 1, 1 and 1%, with 4% above 400. By branch, counted from the lowest at each wavevector, the first 6 carry 11, 13, 7, 9, 7 and 6%, and the other 18 together 47%.", "These are the 8 modes with the largest shares of the heat on this mesh of 1,210 wavevectors, each with its number of equivalent wavevectors, its frequency, speed and lifetime, and their joint share: branch 3 at q = (1/11, 0, 0), ×4, 33 cm⁻¹, 5.0 km/s, 6.1 ps, 2.5%; branch 2 at q = (1/11, 0, 0), ×4, 15 cm⁻¹, 2.3 km/s, 26 ps, 2.2%; branch 3 at q = (0, 0, 1/5), ×2, 36 cm⁻¹, 4.2 km/s, 8.1 ps, 1.6%; branch 1 at q = (1/11, 0, 0), ×4, 13 cm⁻¹, 2.1 km/s, 18 ps, 1.3%; branch 2 at q = (1/11, 0, 1/5), ×8, 29 cm⁻¹, 2.5 km/s, 5.6 ps, 1.2%; branch 1 at q = (1/11, 0, 1/5), ×8, 16 cm⁻¹, 1.7 km/s, 12 ps, 1.1%; branch 2 at q = (1/11, 1/11, 0), ×4, 25 cm⁻¹, 2.7 km/s, 11 ps, 1.1%; branch 7 at q = (2/11, 1/11, 2/5), ×16, 129 cm⁻¹, 4.4 km/s, 1.4 ps, 1.1%. The modes nearest Γ also stand for the longer waves that the mesh misses, so their shares, and those of the lowest frequencies, depend on the mesh. The four-phonon rates are sampled at random, so the lifetime and share of a mode that is scattered mostly that way can be far off.", "It would be 62% higher without four-phonon scattering, 1% higher with one isotope of each element, and 1% lower by relaxation times, which treat every collision as resisting the flow. Tunnelling between modes gives 20% of it, or 0.34 W/(m K), which is left out of the shares of the heat above. Our own correction for the longest sound waves, which phono3py's mesh samples poorly, gives 5% of the conductivity. In grains of 100 nm, whose walls scatter every phonon, it is 1.64 W/(m K), or 95% as much. Of the heat in those grains, tunnelling aside, half is carried below 113 cm⁻¹ and nine tenths below 221, and the lowest three branches carry 28%. With the bulk crystal's tunnelling, the conductivity within such a grain is 1.65 W/(m K) along a, 1.65 along b and 1.61 along c. Tunnelling isn't calculated again for the mean values without four-phonon scattering, with one isotope of each element and in grains, but is held at 0.34 W/(m K).", "By the fitted force constants, the lowest optical mode at Γ is 69 cm⁻¹, moving the atoms mostly perpendicular to c, with 58% of its kinetic energy on Ag, 29% on Zn and 11% on O; and the lowest mode of the waves that double the cell, at q = (1/2, 0, 1/2), is 45 cm⁻¹, moving the atoms mostly along c, with 90% of its kinetic energy on Ag.", "At 600 K its phonons are strongly damped. Heat then also shifts their frequencies, which is left out, and can change the value by a third or more.", "A separate calculation of its harmonic spectrum, by frozen waves, found no imaginary mode at its own wavevectors."]}, "run_times": {"this_property": ["Drawing of randomly displaced supercells: 1 s on 4 vCPUs (AMD EPYC).", "r²SCAN single point, 144 runs: from 7 s (24 atoms, 50 k-points) to 90 s (40 atoms, 112 k-points) on 16 vCPUs (AMD EPYC), summing to 46 min.", "r²SCAN DFPT permittivity and Born charges with their ground state (8 atoms, 432 k-points, 12×12×12 k-mesh for the density and further k-points of its own for the field's response): 97 s on 16 vCPUs (AMD EPYC).", "phono3py and FourPhonon, phonon Boltzmann transport with three-phonon scattering and randomly sampled four-phonon processes, after a fit of force constants to given forces (8 atoms, 1,210 three-phonon q-points): 2.9 min on 16 vCPUs (AMD EPYC).", "Together these used 13 vCPU-hours."]}}